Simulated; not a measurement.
{"series": "Binding of C₂H₇NO, to give Pb(II) with n × ethanolamine, at a net charge of +2", "what_changes": "the number of ligands, n", "about": "These values are gathered from the members' own records, and the series may have further members that aren't given here. A pair of members is compared in the methods that have both. The methods disagree on it if two put it in opposite orders, each by more than any stated margin, and it's otherwise too close to tell if one is within that margin. Signs are counted likewise. A percentage is null where the mean size is within the margin. Agreement between methods doesn't show that they're right.", "quantities": [{"quantity": "log₁₀ K of binding, with 12 outer waters", "methods_and_checks": ["Single points in def2-TZVPD and SMD water, with any CCSD(T) in a local approximation (DLPNO) and near its basis limit, on B3LYP-D4's structures and vibrations of the lowest forms that a learned potential proposed, at 25 °C. Any CCSD(T) has ωB97M-V's outer waters. All methods share their arrangements, which scatter by about 6 kJ/mol a solute, so small differences between members may be chance. Against 553 binding constants that were measured, or follow from measured constants, ωB97M-V's values with 12 outer waters were 2.5 powers of ten off on average (50% of their mean size), with a mean error of +1.8. The other methods' average misses were: PBE0-D3(BJ) 3.3, r²SCAN-D4 2.9, CCSD(T) 2.5 (on 131). Between like-charged cases that differ only in the ion or the ligand, the 2741 changes were off by 67% of their measured mean size, and 92% of the 1754 of a power of ten or more had the right sign. Within one oxidation state, the 2708 changes were off by 67% of their measured mean size, and 92% of the 1736 of a power of ten or more had the right sign. The check of ωB97M-V, whose marks were 2 powers of ten, 50% and 85%, was missed."], "members": [{"member": "n = 1", "note": "[Pb(H₂O)₆]²⁺ + C₂H₇NO ⇌ [Pb(C₂H₇NO)(H₂O)₃]²⁺ + 3 H₂O. Its record lists a doubt.", "ωB97M-V": 3.3, "PBE0-D3(BJ)": 3.1, "r²SCAN-D4": 2.4}, {"member": "n = 2", "note": "[Pb(C₂H₇NO)(H₂O)₃]²⁺ + C₂H₇NO ⇌ [Pb(C₂H₇NO)₂(H₂O)₂]²⁺ + H₂O. Its record lists a doubt.", "ωB97M-V": 2.9, "PBE0-D3(BJ)": 2.8, "r²SCAN-D4": 2.7}], "agreement": {"margin": 0.5, "all methods": {"on_each_member's_sign": {"agree": 2, "disagree": 0}, "on_each_pair's_order": {"agree": 0, "disagree": 0, "too_close_to_tell": 1}}, "PBE0-D3(BJ) against ωB97M-V": {"on_each_member's_sign": {"agree": 2, "disagree": 0}, "on_each_pair's_order": {"agree": 0, "disagree": 0, "too_close_to_tell": 1}, "mean_difference": -0.15, "mean_absolute_difference_as_percent_of_the_mean_size": 4.8, "mean_absolute_difference_in_changes_between_members_as_percent_of_their_mean_size": null}, "r²SCAN-D4 against ωB97M-V": {"on_each_member's_sign": {"agree": 2, "disagree": 0}, "on_each_pair's_order": {"agree": 0, "disagree": 0, "too_close_to_tell": 1}, "mean_difference": -0.55, "mean_absolute_difference_as_percent_of_the_mean_size": 17.7, "mean_absolute_difference_in_changes_between_members_as_percent_of_their_mean_size": null}}}, {"quantity": "log₁₀ K of binding, with no outer waters", "methods_and_checks": ["Single points in def2-TZVPD and SMD water, with any CCSD(T) in a local approximation (DLPNO) and near its basis limit, on B3LYP-D4's structures and vibrations of the lowest forms that a learned potential proposed, at 25 °C. Each species' form was chosen by ωB97M-V, allowing for outer waters, and so needn't be its lowest without them, or in another method. Against 553 binding constants that were measured, or follow from measured constants, ωB97M-V's values with no outer waters were 9.3 powers of ten off on average (185% of their mean size), with a mean error of +9.3. The other methods' average misses were: PBE0-D3(BJ) 10.0, r²SCAN-D4 10.1, LC-ωPBE-D3(BJ) 10.4, CCSD(T) 9.1 (on 188). Between like-charged cases that differ only in the ion or the ligand, the 2741 changes were off by 121% of their measured mean size, and 93% of the 1754 of a power of ten or more had the right sign. Within one oxidation state, the 2708 changes were off by 120% of their measured mean size, and 93% of the 1736 of a power of ten or more had the right sign. The check of ωB97M-V, whose marks were 2 powers of ten, 50% and 85%, was missed."], "members": [{"member": "n = 1", "note": "[Pb(H₂O)₆]²⁺ + C₂H₇NO ⇌ [Pb(C₂H₇NO)(H₂O)₄]²⁺ + 2 H₂O. Its record lists a doubt.", "ωB97M-V": 5.5, "PBE0-D3(BJ)": 6.2, "r²SCAN-D4": 5.5, "LC-ωPBE-D3(BJ)": 6.8, "CCSD(T)": 6.3}, {"member": "n = 2", "note": "[Pb(C₂H₇NO)(H₂O)₄]²⁺ + C₂H₇NO ⇌ [Pb(C₂H₇NO)₂(H₂O)]²⁺ + 3 H₂O. Its record lists a doubt.", "ωB97M-V": 5.1, "PBE0-D3(BJ)": 6.0, "r²SCAN-D4": 4.8, "LC-ωPBE-D3(BJ)": 7.1, "CCSD(T)": 6.5}], "agreement": {"margin": 0.5, "all methods": {"on_each_member's_sign": {"agree": 2, "disagree": 0}, "on_each_pair's_order": {"agree": 0, "disagree": 0, "too_close_to_tell": 1}}, "PBE0-D3(BJ) against ωB97M-V": {"on_each_member's_sign": {"agree": 2, "disagree": 0}, "on_each_pair's_order": {"agree": 0, "disagree": 0, "too_close_to_tell": 1}, "mean_difference": 0.8, "mean_absolute_difference_as_percent_of_the_mean_size": 15.1, "mean_absolute_difference_in_changes_between_members_as_percent_of_their_mean_size": null}, "r²SCAN-D4 against ωB97M-V": {"on_each_member's_sign": {"agree": 2, "disagree": 0}, "on_each_pair's_order": {"agree": 0, "disagree": 0, "too_close_to_tell": 1}, "mean_difference": -0.15, "mean_absolute_difference_as_percent_of_the_mean_size": 2.8, "mean_absolute_difference_in_changes_between_members_as_percent_of_their_mean_size": null}, "LC-ωPBE-D3(BJ) against ωB97M-V": {"on_each_member's_sign": {"agree": 2, "disagree": 0}, "on_each_pair's_order": {"agree": 0, "disagree": 0, "too_close_to_tell": 1}, "mean_difference": 1.65, "mean_absolute_difference_as_percent_of_the_mean_size": 31.1, "mean_absolute_difference_in_changes_between_members_as_percent_of_their_mean_size": null}, "CCSD(T) against ωB97M-V": {"on_each_member's_sign": {"agree": 2, "disagree": 0}, "on_each_pair's_order": {"agree": 0, "disagree": 0, "too_close_to_tell": 1}, "mean_difference": 1.1, "mean_absolute_difference_as_percent_of_the_mean_size": 20.8, "mean_absolute_difference_in_changes_between_members_as_percent_of_their_mean_size": null}}}, {"quantity": "the product's shortest bond from the centre to that ligand, in Å", "methods_and_checks": ["B3LYP-D4 in C-PCM water, with no outer waters. Each species' form was chosen by ωB97M-V, allowing for outer waters, and so needn't be its lowest without them, or in another method."], "members": [{"member": "n = 1", "note": "In [Pb(C₂H₇NO)(H₂O)₄]²⁺.", "B3LYP-D4": 2.471}, {"member": "n = 2", "note": "In [Pb(C₂H₇NO)₂(H₂O)]²⁺.", "B3LYP-D4": 2.476}]}]}